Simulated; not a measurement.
{"formula": "Li2La2Ge3", "space_group": "Cmcm", "property": "plasma frequency and Fermi velocity", "method": {"name": "r²SCAN", "program": "The DFT code and BoltzTraP2 26.3.1", "known_error": "In our tests on 28 metals, its plasma frequencies missed the measured ones by 13% in the median and were mostly too high, most of all in the magnets Fe and FeSn, at 1.7 and 2.6 times the measured."}, "notes": ["BoltzTraP2 interpolated the bands from 16072 irreducible k-points. The sums over the Fermi surface are at 300 K, without spin–orbit coupling. The plasma frequency is Drude's, unscreened. All electrons are taken to have one mean free path λ, which isn't calculated. Correlations that make electrons heavier are left out."], "values": {"plasma_frequency_eV": 1.64, "rms_fermi_velocity_1e5_m_per_s": 3.85, "resistivity_times_mean_free_path_1e-16_ohm_m2": 75.9, "lowest_plasma_frequency_eV": 1.09, "highest_plasma_frequency_eV": 1.9, "resistivity_times_mean_free_path_along_best_axis_1e-16_ohm_m2": 57.9, "resistivity_times_mean_free_path_along_worst_axis_1e-16_ohm_m2": 173}, "structure": {"cell": {"a": 4.548, "b": 19.033, "c": 7.036}, "sites": [["Li", "8f", 0, 0.1896, 0.0616], ["La", "4c", 0, 0.3399, 0.25], ["La", "4c", 0, 0.5523, 0.25], ["Ge", "4c", 0, 0.72, 0.25], ["Ge", "8f", 0, 0.0604, 0.5709]], "relaxed_in": "r²SCAN", "starting_structure": "a measured one from the Crystallography Open Database"}, "ground_state": {"method": "r²SCAN", "program": "dft", "energy_above_hull_meV_per_atom": 0, "magnetic_order": "none"}, "notes_on_the_results": {"notes": ["The plasma frequency is 1.90 eV along c, 1.81 along a and 1.09 along b, with a root mean square of 1.64. On their own k-mesh, these sums have 0.15 states per eV and atom at the Fermi level.", "The resistivity times λ is 57.9 × 10⁻¹⁶ Ω m² along c, 60.8 along a and 173 along b, with a harmonic mean of 75.9."]}, "run_times": {"this_property": ["r²SCAN single point with band energies, 23 runs (14 atoms, 162 k-points): from 14 s (bands at 62 k-points) to 2.4 min (bands at 2,009 k-points) on 16 vCPUs (AMD EPYC), summing to 25 min.", "BoltzTraP2, band interpolation and Boltzmann transport, 5 runs (14 atoms, 7 bands): from 2 s (62 irreducible k-points) to 33 s (2,261 irreducible k-points) on 4 vCPUs (AMD EPYC), summing to 47 s.", "BoltzTraP2, band interpolation and Boltzmann transport, 2 runs (14 atoms, 7 bands): 1.7 min (5,800 irreducible k-points) and 27 min (16,072 irreducible k-points) on 32 vCPUs.", "Together these used 22 vCPU-hours."]}}